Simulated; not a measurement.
{"formula": "Al2O3", "space_group": "R-3c", "property": "sound speeds, the Debye temperature, and rough estimates of the thermal conductivity", "method": {"name": "Christoffel's equation for sound, starting from the crystal as relaxed in r²SCAN+D3", "program": "dft", "run_in": "r²SCAN+D3", "by_quantity": ["Debye temperature, longitudinal speed of sound, transverse speed of sound: r²SCAN+D3, from the elastic constants"], "in_general": "The elastic constants, from strained cells in the ground state's own method, give the speeds and the Debye temperature. Cahill's model gives the conductivity of a glass, and Slack's formula a rough one for the crystal, with no scattering calculated and the anharmonicity guessed from Poisson's ratio. In our test on 51 measured crystals, with r²SCAN's elastic constants, Slack's was typically off by a factor of 2.6, either way. The ground state's own program gives the stresses. Our own scripts fit the elastic constants to them, and apply the published formulas."}, "values": {"longitudinal_sound_speed_of_a_polycrystal_in_km/s": 10.99, "shear_sound_speed_of_a_polycrystal_in_km/s": 6.48, "Debye_mean_of_the_sound_speeds_in_km/s": 7.16, "highest_sound_speed_in_any_direction_in_km/s": 11.36, "lowest_sound_speed_in_any_direction_in_km/s": 5.9, "acoustic_impedance_of_a_polycrystal_in_MRayl": 44.2, "Debye_temperature_from_the_elastic_constants_in_K": 1048, "least_lattice_thermal_conductivity_at_300_K_by_Cahill's_model_in_W/(m_K)": 1.81, "lattice_thermal_conductivity_at_300_K_by_Slack's_formula_in_W/(m_K)": 54.5}, "structure": {"cell": {"a": 4.746, "c": 12.957}, "sites": [["Al", "12c", 0, 0, 0.1481], ["O", "18e", 0.3064, 0, 0.25]], "relaxed_in": "r²SCAN+D3", "starting_structure": "a measured one from the Crystallography Open Database"}, "notes_on_the_results": {"notes": ["Sound, from the elastic constants by the DFT code's r²SCAN+D3: in a polycrystal 10.99 km/s lengthwise and 6.48 in shear, from a bulk modulus of 261 GPa, a shear modulus of 169 GPa and a density of 4.02 g/cm³. Its acoustic impedance is 44.2 MRayl.", "The three waves' speeds in km/s are 11.24, 6.80 and 5.90 along a; 11.27, 6.20 and 6.20 along c. Over all directions they range from 5.90 to 11.36.", "Debye temperature: 1048 K, from a mean speed of 7.16 km/s, which is over the single crystal's directions and weights the slowest waves most.", "Cahill's model gives 1.81 W/(m K) at 300 K for the conductivity that its lattice would have as a glass, which is roughly the least that it could have.", "Slack's formula gives 54 W/(m K) at 300 K, for 10 atoms in the primitive cell and a Grüneisen parameter of 1.43, which is only guessed from Poisson's ratio, 0.23. No scattering of phonons was calculated."]}, "run_times": {"this_calculation": ["r²SCAN+D3 relaxation in a fixed cell for the elastic constants, 4 runs (10 atoms, 6×6×6 k-mesh): from 6 s (4 steps) to 23 s (5 steps) on 16 vCPUs (Intel Xeon), summing to 59 s."]}}